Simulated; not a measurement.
{"formula": "Mg3Bi2", "space_group": "P-3m1", "property": "the elastic constants, and the bulk, shear and Young's moduli", "method": {"name": "small strains, starting from the crystal as relaxed in r²SCAN", "program": "VASP 6.6.1", "run_in": "r²SCAN", "as_run": ["VASP strained the relaxed crystal, in r²SCAN."], "in_general": "The cell is strained slightly along each independent direction, its atoms are relaxed, and the elastic constants are read from the stresses, in the ground state's own method and magnetic order. The moduli are Hill's means for a dense polycrystal at 0 K. They say how a perfect crystal gives at first, and nothing of when it yields or breaks. Our DFT code, VASP or ABINIT gives the forces and stresses, and our own scripts fit the constants to them. Outside our DFT code they also relax the atoms, and they correct VASP's stress for its cutoff."}, "notes": ["VASP strained the relaxed crystal, in r²SCAN."], "structure": {"cell": {"a": 4.657, "c": 7.397}, "sites": [["Mg", "1a", 0, 0, 0], ["Mg", "2d", "1/3", "2/3", 0.3711], ["Bi", "2d", "1/3", "2/3", 0.7763]], "relaxed_in": "r²SCAN", "starting_structure": "a calculated one from the Materials Project"}, "values": {"bulk_modulus_in_GPa": 41, "shear_modulus_in_GPa": 17, "Young's_modulus_in_GPa": 45}, "notes_on_the_results": {"notes": ["Elastic constants in GPa (atoms relaxed under strains of about 1%, x along a and y in the plane of a and b): C₁₁ = 71.1, C₁₂ = 35.4, C₁₃ = 20.1, C₃₃ = 78.6, C₄₄ = 14.4, C₁₄ = −6.2.", "A polycrystal, by Hill's mean: bulk modulus 41.3 GPa, shear modulus 17.1 GPa, Young's modulus 45.1 GPa, Poisson's ratio 0.32."]}, "run_times": {"this_calculation": ["The learned potential PET-OMat, finite-difference Hessian to precondition DFT's relaxation, 4 runs (5 atoms): 11 to 12 s each on 4 vCPUs (AMD EPYC), summing to 45 s.", "VASP, r²SCAN relaxation in a fixed cell for the elastic constants, 4 runs (5 atoms, 2,025 k-points): from 6.0 min (2 steps) to 9.3 min (3 steps) on 32 vCPUs, summing to 30 min.", "Together these used 16 vCPU-hours."]}}